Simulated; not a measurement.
{"material": "amorphous SiO₂/largely crystalline HfO₂ with an oxide layer of 50% Ga and 50% Gd", "family": "dipole layers between amorphous silica and largely crystalline hafnia", "design": {"dopant": "Ga", "codopant": "Gd", "share": 50}, "added_cations_1e14_per_cm2": {"Ga": 3.63, "Gd": 3.63}, "method": "Learned potentials made this structure. NEP89 quenched the two films, and PET-MAD relaxed them, and then, with every mass set to 25 u, melted the middle of the stack at 5000 K, held it at 3200 K for 4.5 ps, cooled it to 1400 K in 9 ps and then to 100 K, and relaxed it. r²SCAN in VASP at 420 eV (PAW, Γ point, dipole correction) then relaxed it for up to 12 steps, towards 0.12 eV/Å. Atoms tagged 0 stayed where the potentials put them, and those tagged 2 moved as one body. A threshold shift is the vacuum step of a blank, which is the same stack with a layer of HfO₂, less this stack's. The learned potential is poor for open 4f shells, so it melted Y in place of Gd, and only the DFT relaxation tells the two apart. There Gd is trivalent, with its 4f electrons held in the core, so their levels are left out of the gap. Our DFT code has no PAW file of Eu, Gd or Yb with 4f in the core, so VASP calculated these cells. The undoped ones are our DFT code's.", "check_against_measurements": "This method missed its check: for six elements, differences between mean shifts were 0.32 V off, where 0.25 was allowed and predicting no change gives 0.44. That supports a large change's direction, and not its size. The other quantities are unchecked. No measured shift was compared for Ga. Measured with Gd alone, in other stacks: about −0.35 V from a cap of unknown dose, though +0.11 V without the gate's silicon overlayer (Caraveo-Frescas et al., Applied Physics Letters, 2012).", "limits": "There is no silicon channel, gate metal or fixed charge, and the layer was put at the interface by hand. The potentials have no explicit long-range electrostatics. PET-MAD's energies favour large dipoles more than r²SCAN's do, so it probably exaggerates differences between layers. The slab's free faces can set its gap. The melt's height is fixed by an assumed volume for each oxide, which the added thickness mostly repeats.", "note": "This is one small glass. Its step scatters from glass to glass by 0.6 to 1.2 V, depending on the layer, so only the mean of many is a prediction. A state's shares are of its weight inside VASP's PAW spheres, and another division would give other shares.", "zero_of_the_shifts": "The blank only adds HfO₂ to HfO₂, which should shift nothing, yet its vacuum step lies 0.26 ± 0.05 V from that of the stack with no layer, for an unknown cause. So the zero of these shifts is unsure by about that much, and those from the blank were mostly more negative than the measured ones. This layer's mean shift is negative from the blank and positive from the stack with no layer, so the calculation doesn't show which way it moves a threshold.", "threshold_shift_of_all_cells_V": {"mean": -0.247, "standard_error": 0.072, "cells": 127, "mean_from_the_stack_with_no_layer": 0.017}, "r2SCAN": {"vacuum_step_hafnia_less_silica_eV": -0.993, "slab_gap_eV": 4.349, "highest_filled_state_shares": {"O": 0.95, "Si": 0.0, "Hf": 0.05, "Gd": 0.0, "Ga": 0.0}, "lowest_empty_state_shares": {"O": 0.17, "Si": 0.0, "Hf": 0.75, "Gd": 0.02, "Ga": 0.05}, "threshold_shift_V": -0.913, "largest_force_left_eV_per_angstrom": 0.082, "dopants": {"Ga": {"effective_coordination_number": 3.98, "oxygen_bond_angstrom": 1.866, "share_of_its_oxygens_on_Si": 0.44, "share_of_its_oxygens_on_Hf": 0.62}, "Gd": {"effective_coordination_number": 5.92, "oxygen_bond_angstrom": 2.325, "share_of_its_oxygens_on_Si": 0.4, "share_of_its_oxygens_on_Hf": 0.7}}, "Si_O_Si_bridges": 40, "oxygens_on_one_Si": 16, "O_O_bonds": 0}, "structure_from_the_learned_potentials": {"cell_angstrom": [10.5, 10.5, 29.0], "elements": "O O O O O Si O Si O O O O Si O Si O Si O Si O O O O Si O Si Si Si O Si O O O Si O Si Si O Si Si O O Si O O Si O Si O O O O O O O Si Si O O O O Si O O O O O O Si O O Si O Hf O O O O Hf Hf O O Hf O O Hf O O Hf O Hf O O O O O Hf O Hf O O O O O O O Hf O O O Hf Hf Hf O O Hf O Hf Hf O O O Hf Hf Hf O O O O O O Hf Hf Hf O O Hf O O O O O O Hf O O Gd O Ga O Gd O O O Ga Gd O Ga O Ga Gd O O O", "tags": "00010111010101100110000000010110111000000010110111001100010111111011110112222121121122112121222212112222122121122112121222111122211211121111121211111111111111111111", "positions_angstrom": [[1.98, 3.914, 8.006], [7.871, 2.614, 8.124], [5.545, 5.747, 6.628], [6.262, 5.063, 10.31], [4.013, 0.08, 6.048], [2.283, 10.5, 11.907], [4.859, 6.511, 12.483], [1.109, 5.596, 11.664], [9.98, 6.447, 5.246], [7.052, 3.368, 12.229], [4.756, 4.007, 8.396], [8.018, 1.735, 10.427], [0.583, 4.335, 8.736], [6.508, 9.118, 10.508], [3.964, 6.464, 11.178], [0.914, 9.46, 8.986], [7.845, 2.907, 6.509], [3.274, 0.758, 12.867], [2.069, 10.459, 9.567], [8.814, 4.104, 5.988], [8.344, 1.584, 5.674], [6.611, 7.559, 8.305], [1.002, 4.284, 5.592], [5.262, 9.753, 6.664], [1.362, 9.98, 6.472], [8.335, 0.04, 6.196], [10.143, 5.045, 6.087], [8.766, 10.19, 14.039], [5.351, 8.254, 6.041], [9.492, 9.838, 18.516], [1.301, 9.519, 12.742], [2.798, 0.661, 8.3], [10.474, 6.629, 12.214], [6.799, 9.718, 11.98], [3.04, 9.675, 10.642], [9.176, 7.733, 5.885], [5.084, 4.227, 6.826], [10.095, 8.07, 7.181], [2.203, 3.553, 6.418], [0.196, 9.522, 7.537], [6.27, 3.27, 6.258], [4.989, 9.603, 8.251], [6.665, 2.111, 11.265], [9.394, 0.018, 7.451], [8.354, 9.872, 12.46], [5.001, 4.117, 9.952], [2.123, 1.965, 6.113], [2.046, 3.999, 14.279], [10.302, 8.396, 18.509], [5.351, 2.6, 10.445], [6.756, 10.362, 6.535], [8.835, 9.25, 5.267], [5.338, 2.197, 15.523], [6.216, 0.787, 12.08], [10.26, 2.956, 8.908], [2.582, 0.539, 6.7], [6.294, 7.138, 6.758], [2.368, 6.74, 11.667], [7.734, 7.048, 6.077], [1.73, 4.763, 15.753], [8.63, 4.236, 10.321], [7.461, 4.745, 11.358], [7.789, 5.923, 12.321], [1.357, 4.571, 12.893], [1.458, 0.916, 10.768], [10.331, 5.324, 7.689], [3.774, 4.923, 10.638], [0.883, 5.007, 10.189], [8.736, 2.855, 9.459], [6.658, 4.442, 15.275], [3.7, 4.014, 6.01], [5.614, 8.446, 9.293], [5.255, 2.419, 20.034], [1.807, 7.334, 22.226], [5.304, 0.651, 23.754], [0.056, 0.964, 21.927], [5.304, 3.458, 23.692], [9.388, 4.178, 14.976], [8.808, 2.084, 22.221], [3.231, 9.157, 16.326], [8.105, 9.754, 19.349], [1.804, 0.651, 23.749], [0.994, 1.16, 15.764], [5.187, 9.964, 16.143], [5.308, 8.711, 23.7], [5.308, 7.335, 22.23], [3.035, 0.718, 15.965], [1.846, 7.457, 20.117], [3.558, 10.0, 23.325], [0.174, 2.561, 17.086], [0.058, 10.002, 23.323], [5.895, 9.102, 13.18], [3.556, 0.966, 21.934], [8.807, 5.899, 23.751], [5.302, 5.898, 23.753], [7.061, 8.743, 21.748], [0.22, 6.547, 19.382], [0.056, 6.218, 21.932], [4.733, 1.215, 17.356], [6.174, 4.887, 18.775], [1.805, 5.898, 23.747], [3.556, 6.218, 21.931], [1.803, 3.458, 23.686], [7.056, 6.219, 21.938], [3.63, 4.058, 13.997], [3.55, 3.488, 21.736], [0.054, 4.747, 23.316], [5.251, 7.64, 20.084], [0.056, 8.738, 21.745], [3.838, 10.058, 18.434], [10.174, 4.669, 16.725], [3.553, 4.748, 23.318], [5.305, 2.084, 22.224], [8.809, 6.951, 20.087], [3.248, 7.589, 17.64], [7.058, 10.001, 23.33], [2.7, 5.138, 18.897], [1.805, 2.083, 22.218], [7.211, 8.041, 19.666], [1.81, 8.709, 23.695], [8.805, 3.46, 23.69], [0.052, 3.489, 21.733], [0.046, 2.533, 19.22], [3.487, 3.502, 19.589], [10.31, 8.065, 16.344], [3.597, 2.702, 17.8], [7.055, 3.492, 21.738], [7.057, 0.969, 21.94], [8.808, 8.71, 23.703], [8.179, 4.013, 17.44], [6.451, 7.096, 15.148], [7.055, 4.749, 23.322], [6.996, 3.158, 19.274], [3.532, 8.411, 19.511], [10.0, 0.624, 14.495], [8.811, 0.652, 23.751], [6.73, 5.652, 16.965], [1.866, 2.397, 20.051], [10.375, 4.585, 18.891], [8.736, 2.382, 20.028], [0.578, 7.179, 14.701], [3.565, 8.742, 21.744], [1.224, 9.515, 16.2], [8.808, 7.337, 22.231], [10.474, 0.546, 18.805], [6.789, 7.586, 17.801], [8.9, 6.194, 14.057], [8.903, 8.65, 14.659], [4.856, 4.008, 15.28], [9.048, 9.743, 16.938], [4.909, 0.545, 14.112], [4.557, 5.334, 16.544], [0.782, 6.433, 17.372], [8.856, 6.434, 16.419], [2.813, 5.732, 17.157], [7.73, 2.612, 15.732], [1.491, 2.509, 14.493], [1.164, 7.809, 13.104], [4.504, 7.446, 9.978], [5.15, 7.509, 13.925], [7.102, 8.963, 16.096], [3.602, 8.263, 14.618], [7.454, 0.416, 14.745], [6.645, 1.807, 17.768]]}, "structure_after_r2SCAN": {"cell_angstrom": [10.5, 10.5, 29.0], "elements": "O O O O O Si O Si O O O O Si O Si O Si O Si O O O O Si O Si Si Si O Si O O O Si O Si Si O Si Si O O Si O O Si O Si O O O O O O O Si Si O O O O Si O O O O O O Si O O Si O Hf O O O O Hf Hf O O Hf O O Hf O O Hf O Hf O O O O O Hf O Hf O O O O O O O Hf O O O Hf Hf Hf O O Hf O Hf Hf O O O Hf Hf Hf O O O O O O Hf Hf Hf O O Hf O O O O O O Hf O O Gd O Ga O Gd O O O Ga Gd O Ga O Ga Gd O O O", "tags": "00010111010101100110000000010110111000000010110111001100010111111011110112222121121122112121222212112222122121122112121222111122211211121111121211111111111111111111", "positions_angstrom": [[1.98, 3.914, 8.006], [7.871, 2.614, 8.124], [5.545, 5.747, 6.628], [6.241, 5.138, 10.244], [4.013, 0.08, 6.048], [2.299, 10.623, 11.876], [4.827, 6.571, 12.5], [1.155, 5.675, 11.591], [9.98, 6.447, 5.246], [7.092, 3.499, 12.184], [4.756, 4.007, 8.396], [8.038, 1.818, 10.432], [0.583, 4.335, 8.736], [6.629, 9.22, 10.419], [3.98, 6.556, 11.165], [0.914, 9.46, 8.986], [7.845, 2.907, 6.509], [3.328, 0.875, 12.791], [2.057, 10.477, 9.56], [8.814, 4.104, 5.988], [8.344, 1.584, 5.674], [6.611, 7.559, 8.305], [1.002, 4.284, 5.592], [5.262, 9.753, 6.664], [1.362, 9.98, 6.472], [8.335, 0.04, 6.196], [10.143, 5.045, 6.087], [9.017, 10.367, 13.849], [5.351, 8.254, 6.041], [9.775, 10.022, 18.286], [1.292, 9.661, 12.709], [2.798, 0.661, 8.3], [10.484, 6.69, 12.096], [7.006, 9.839, 11.866], [3.027, 9.72, 10.647], [9.176, 7.733, 5.885], [5.084, 4.227, 6.826], [10.095, 8.07, 7.181], [2.203, 3.553, 6.418], [0.196, 9.522, 7.537], [6.27, 3.27, 6.258], [4.989, 9.603, 8.251], [6.686, 2.221, 11.253], [9.394, 0.018, 7.451], [8.574, 10.075, 12.265], [4.976, 4.181, 9.946], [2.123, 1.965, 6.113], [2.257, 4.104, 14.144], [10.579, 8.579, 18.298], [5.332, 2.684, 10.491], [6.756, 10.362, 6.535], [8.835, 9.25, 5.267], [5.578, 2.32, 15.362], [6.299, 0.855, 12.018], [10.26, 2.956, 8.908], [2.582, 0.539, 6.7], [6.294, 7.138, 6.758], [2.372, 6.871, 11.566], [7.734, 7.048, 6.077], [1.96, 4.895, 15.595], [8.623, 4.326, 10.234], [7.466, 4.865, 11.268], [7.775, 6.088, 12.175], [1.506, 4.68, 12.802], [1.462, 0.993, 10.716], [10.331, 5.324, 7.689], [3.763, 5.023, 10.611], [0.906, 5.034, 10.154], [8.738, 2.907, 9.44], [6.912, 4.578, 15.112], [3.7, 4.014, 6.01], [5.674, 8.497, 9.288], [5.521, 2.509, 19.761], [2.08, 7.502, 21.948], [5.578, 0.82, 23.476], [0.33, 1.133, 21.649], [5.577, 3.627, 23.414], [9.602, 4.339, 14.827], [9.081, 2.252, 21.943], [3.461, 9.38, 16.24], [8.368, 9.935, 19.091], [2.078, 0.82, 23.471], [1.203, 1.304, 15.654], [5.445, 10.165, 16.118], [5.582, 8.88, 23.422], [5.581, 7.504, 21.952], [3.257, 0.907, 15.871], [2.111, 7.631, 19.872], [3.831, 10.168, 23.047], [0.374, 2.761, 16.901], [0.332, 10.17, 23.045], [6.206, 9.157, 13.095], [3.83, 1.134, 21.656], [9.08, 6.067, 23.473], [5.575, 6.066, 23.475], [7.334, 8.912, 21.47], [0.481, 6.736, 19.157], [0.33, 6.386, 21.654], [5.011, 1.411, 17.234], [6.228, 4.94, 18.548], [2.078, 6.066, 23.469], [3.83, 6.387, 21.653], [2.076, 3.627, 23.408], [7.329, 6.388, 21.66], [3.833, 4.119, 13.826], [3.823, 3.656, 21.458], [0.327, 4.916, 23.038], [5.532, 7.816, 19.844], [0.33, 8.907, 21.467], [4.039, 10.243, 18.293], [10.418, 4.865, 16.537], [3.826, 4.916, 23.04], [5.579, 2.252, 21.946], [9.064, 7.13, 19.833], [3.526, 7.762, 17.451], [7.331, 10.17, 23.052], [2.939, 5.328, 18.683], [2.079, 2.252, 21.94], [7.483, 8.233, 19.434], [2.083, 8.878, 23.417], [9.078, 3.628, 23.412], [0.325, 3.658, 21.455], [0.328, 2.743, 19.017], [3.806, 3.724, 19.326], [10.559, 8.216, 16.131], [3.886, 2.943, 17.548], [7.328, 3.661, 21.46], [7.33, 1.137, 21.662], [9.082, 8.879, 23.425], [8.374, 4.216, 17.317], [6.76, 7.188, 14.962], [7.328, 4.917, 23.044], [7.268, 3.305, 19.041], [3.8, 8.571, 19.31], [10.196, 0.849, 14.364], [9.085, 0.821, 23.473], [6.937, 5.769, 16.815], [2.165, 2.608, 19.788], [10.623, 4.776, 18.679], [9.013, 2.542, 19.789], [0.802, 7.248, 14.553], [3.838, 8.91, 21.466], [1.467, 9.661, 16.012], [9.081, 7.506, 21.953], [10.754, 0.748, 18.539], [7.025, 7.684, 17.615], [8.913, 6.317, 13.946], [9.192, 8.816, 14.438], [5.094, 4.132, 15.094], [9.324, 9.901, 16.711], [5.02, 0.599, 14.012], [4.783, 5.56, 16.265], [1.049, 6.62, 17.165], [9.103, 6.598, 16.298], [3.045, 5.923, 16.939], [8.009, 2.712, 15.549], [1.69, 2.625, 14.379], [1.176, 7.921, 12.921], [4.564, 7.546, 10.012], [5.377, 7.624, 13.824], [7.34, 9.113, 15.911], [3.965, 8.624, 14.512], [7.682, 0.544, 14.557], [6.951, 1.947, 17.564]]}, "run_times": ["melt and quench of 2 cells with the learned potential PET-MAD, 64 runs (164 atoms): 2,057 to 6,006 s each on 4 vCPUs (AMD EPYC, Intel Xeon).", "r²SCAN relaxation in VASP, 128 runs (164 atoms): 803 to 10,857 s each on 16 vCPUs (AMD EPYC, Intel Xeon).", "HSE06 single point in VASP, 4 runs (164 atoms): 1,574 to 2,315 s each on 16 vCPUs (AMD EPYC, Intel Xeon)."]}